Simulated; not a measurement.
{"series": "Permittivity and gap: perovskite SrZrO₃ with 1 M for Zr and 2 Ta for Zr in 8 formula units, in the lowest arrangement found, stress-free", "what_changes": "M", "about": "These values are gathered from the members' own records, and the series may have further members that aren't given here. A pair of members is compared in the methods that have both. The methods disagree on it if two put it in opposite orders, each by more than any stated margin, and it's otherwise too close to tell if one is within that margin. Signs are counted likewise. A percentage is null where the mean size is within the margin. Agreement between methods doesn't show that they're right.", "quantities": [{"quantity": "1000 over the mean static permittivity", "methods_and_checks": ["DFT in VASP at 0 K, in small ordered cells, from structures that the learned potential PET-MAD proposed. Each functional has its own relaxations. A ferroelectric cell's permittivity is that of one frozen domain. So a dopant or strain that makes it more polar can lower it here, and yet raise it at room temperature, by bringing the Curie point nearer. No such permittivity has a check against measurements. Of the checks against measurements that bear on such cells, r²SCAN+rVV10 passed 2 and missed 1, as the members' records say. It missed the check of changes with doping and alloying. A doped cell is one arrangement in one shape of cell, either of which can decide the sign of a change."], "members": [{"member": "Mg", "note": "As the cell repeats, its added Mg and Ta atoms form endless sheets of sites under 4 Å apart.", "r²SCAN+rVV10": 26.7, "PBEsol": 24.9, "LDA": 27.9}, {"member": "Zn", "note": "As the cell repeats, its added Zn and Ta atoms form endless sheets of sites under 4 Å apart.", "r²SCAN+rVV10": 25.7, "PBEsol": 23.8, "LDA": 26.8}], "agreement": {"margin": 0.4, "all methods": {"on_each_member's_sign": {"agree": 2, "disagree": 0}, "on_each_pair's_order": {"agree": 1, "disagree": 0}}, "PBEsol against r²SCAN+rVV10": {"on_each_member's_sign": {"agree": 2, "disagree": 0}, "on_each_pair's_order": {"agree": 1, "disagree": 0}, "mean_difference": -1.85, "mean_absolute_difference_as_percent_of_the_mean_size": 7.1, "mean_absolute_difference_in_changes_between_members_as_percent_of_their_mean_size": 10.0}, "LDA against r²SCAN+rVV10": {"on_each_member's_sign": {"agree": 2, "disagree": 0}, "on_each_pair's_order": {"agree": 1, "disagree": 0}, "mean_difference": 1.15, "mean_absolute_difference_as_percent_of_the_mean_size": 4.4, "mean_absolute_difference_in_changes_between_members_as_percent_of_their_mean_size": 10.0}}}, {"quantity": "the permittivity between fields of ±1 MV/cm along the most polarisable axis", "methods_and_checks": ["DFT in VASP at 0 K, in small ordered cells, from structures that the learned potential PET-MAD proposed. Each functional has its own relaxations. For such cells it has no check against measurements. A doped cell is one arrangement in one shape of cell, either of which can decide the sign of a change."], "members": [{"member": "Mg", "note": "As the cell repeats, its added Mg and Ta atoms form endless sheets of sites under 4 Å apart.", "r²SCAN+rVV10": 39.0, "PBEsol": 42.3, "LDA": 37.4}, {"member": "Zn", "note": "As the cell repeats, its added Zn and Ta atoms form endless sheets of sites under 4 Å apart.", "r²SCAN+rVV10": 39.9, "PBEsol": 43.9, "LDA": 38.9}], "agreement": {"margin": 1.2, "all methods": {"on_each_member's_sign": {"agree": 2, "disagree": 0}, "on_each_pair's_order": {"agree": 0, "disagree": 0, "too_close_to_tell": 1}}, "PBEsol against r²SCAN+rVV10": {"on_each_member's_sign": {"agree": 2, "disagree": 0}, "on_each_pair's_order": {"agree": 0, "disagree": 0, "too_close_to_tell": 1}, "mean_difference": 3.65, "mean_absolute_difference_as_percent_of_the_mean_size": 9.3, "mean_absolute_difference_in_changes_between_members_as_percent_of_their_mean_size": null}, "LDA against r²SCAN+rVV10": {"on_each_member's_sign": {"agree": 2, "disagree": 0}, "on_each_pair's_order": {"agree": 0, "disagree": 0, "too_close_to_tell": 1}, "mean_difference": -1.3, "mean_absolute_difference_as_percent_of_the_mean_size": 3.3, "mean_absolute_difference_in_changes_between_members_as_percent_of_their_mean_size": null}}}, {"quantity": "the gap, in eV", "methods_and_checks": ["DFT in VASP at 0 K, in small ordered cells, from structures that the learned potential PET-MAD proposed. Each functional has its own relaxations, but for the hybrids and any G₀W₀, which are on the r²SCAN+rVV10 structures. Of the checks against measurements that bear on such cells, HSE06 passed 1 and missed none, as the members' records say. A doped cell is one arrangement in one shape of cell, either of which can decide the sign of a change."], "members": [{"member": "Mg", "note": "As the cell repeats, its added Mg and Ta atoms form endless sheets of sites under 4 Å apart.", "r²SCAN+rVV10": 3.81, "PBEsol": 3.3, "LDA": 3.28, "HSE06": 4.86, "dielectric-dependent hybrid": 5.32}, {"member": "Zn", "note": "As the cell repeats, its added Zn and Ta atoms form endless sheets of sites under 4 Å apart.", "r²SCAN+rVV10": 3.01, "PBEsol": 2.55, "LDA": 2.45, "HSE06": 4.22, "dielectric-dependent hybrid": 4.62}], "agreement": {"margin": 0.02, "all methods": {"on_each_member's_sign": {"agree": 2, "disagree": 0}, "on_each_pair's_order": {"agree": 1, "disagree": 0}}, "PBEsol against r²SCAN+rVV10": {"on_each_member's_sign": {"agree": 2, "disagree": 0}, "on_each_pair's_order": {"agree": 1, "disagree": 0}, "mean_difference": -0.485, "mean_absolute_difference_as_percent_of_the_mean_size": 14.2, "mean_absolute_difference_in_changes_between_members_as_percent_of_their_mean_size": 6.3}, "LDA against r²SCAN+rVV10": {"on_each_member's_sign": {"agree": 2, "disagree": 0}, "on_each_pair's_order": {"agree": 1, "disagree": 0}, "mean_difference": -0.545, "mean_absolute_difference_as_percent_of_the_mean_size": 16.0, "mean_absolute_difference_in_changes_between_members_as_percent_of_their_mean_size": 3.7}, "HSE06 against r²SCAN+rVV10": {"on_each_member's_sign": {"agree": 2, "disagree": 0}, "on_each_pair's_order": {"agree": 1, "disagree": 0}, "mean_difference": 1.13, "mean_absolute_difference_as_percent_of_the_mean_size": 33.1, "mean_absolute_difference_in_changes_between_members_as_percent_of_their_mean_size": 20.0}, "dielectric-dependent hybrid against r²SCAN+rVV10": {"on_each_member's_sign": {"agree": 2, "disagree": 0}, "on_each_pair's_order": {"agree": 1, "disagree": 0}, "mean_difference": 1.56, "mean_absolute_difference_as_percent_of_the_mean_size": 45.7, "mean_absolute_difference_in_changes_between_members_as_percent_of_their_mean_size": 12.5}}}]}